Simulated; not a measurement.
{"series": "W(C6H6)* → W* + C6H6* (C6H6 is benzene, C6H6), on the clean faces of conductors", "what_changes": "the face", "about": "These values are gathered from the members' own records, and the series may have further members that aren't given here. A pair of members is compared in the methods that have both. The methods disagree on it if two put it in opposite orders, each by more than any stated margin, and it's otherwise too close to tell if one is within that margin. Signs are counted likewise. A percentage is null where the mean size is within the margin. Agreement between methods doesn't show that they're right.", "quantities": [{"quantity": "the reaction's energy, in eV", "methods_and_checks": ["Plane-wave PAW DFT. rev-vdW-DF2 made the structures and vibrations, from starts that learned potentials proposed, and r²SCAN+rVV10, optB88-vdW and RPBE are single points on those structures. optB88-vdW is close kin to rev-vdW-DF2, so their agreement shows little, and RPBE has no dispersion, so it binds large fragments too weakly. A star marks what is adsorbed. Each fragment is alone in its cell on a clean face, where a film that grows is crowded and rough. Energies are electronic, with no zero-point energy unless they say so. Against 9 binding energies of H, O and small molecules on Ru, Rh and Ir, derived from measurements, the mean absolute error was 0.33 eV (29% of the mean size) in rev-vdW-DF2, 0.49 (43%) in r²SCAN+rVV10, 0.33 (29%) in optB88-vdW and 0.29 (25%) in RPBE. In rev-vdW-DF2, all of them were too strong. RPBE's error is mostly that of NH₃ and two alkanes, which it binds too weakly or not at all. In rev-vdW-DF2, 7 differences between them of over 0.2 eV (0.61 on average) were 25% off, and 100% had the right sign. So rev-vdW-DF2 missed our pass mark (0.2 eV and 25%, with differences under 50% off and 85% right in sign). Trends between faces are barely tested. No measured case had a halogen, a precursor or a large ligand, or was on Mo or a compound. In all 26 whole reactions that were checked against tabulated enthalpies (of metal halides, carbonyls and RuO₄), all four methods put the way from the gaseous precursor to the film too far uphill, by a mean 1.6 to 1.9 eV a molecule (47% to 57% of the mean size). Their spread doesn't show this error, and how it's shared among the steps is unknown."], "members": [{"member": "W(110)", "note": "W(C6H6)* has a ring that lies on the slab, and holds its W by only one carbon, so it's well on the way to splitting.", "rev-vdW-DF2": -0.04, "r²SCAN+rVV10": -0.08, "optB88-vdW": -0.1, "RPBE": -0.19}, {"member": "tetragonal WSi₂(112)", "rev-vdW-DF2": 1.78, "r²SCAN+rVV10": 1.95, "optB88-vdW": 1.61, "RPBE": 1.73}], "agreement": {"margin": 0.05, "all methods but RPBE": {"on_each_member's_sign": {"agree": 1, "disagree": 0, "too_close_to_tell": 1}, "on_each_pair's_order": {"agree": 1, "disagree": 0}}, "all methods": {"on_each_member's_sign": {"agree": 1, "disagree": 0, "too_close_to_tell": 1}, "on_each_pair's_order": {"agree": 1, "disagree": 0}}, "r²SCAN+rVV10 against rev-vdW-DF2": {"on_each_member's_sign": {"agree": 1, "disagree": 0, "too_close_to_tell": 1}, "on_each_pair's_order": {"agree": 1, "disagree": 0}, "mean_difference": 0.065, "mean_absolute_difference_as_percent_of_the_mean_size": 11.5, "mean_absolute_difference_in_changes_between_members_as_percent_of_their_mean_size": 11.5}, "optB88-vdW against rev-vdW-DF2": {"on_each_member's_sign": {"agree": 1, "disagree": 0, "too_close_to_tell": 1}, "on_each_pair's_order": {"agree": 1, "disagree": 0}, "mean_difference": -0.115, "mean_absolute_difference_as_percent_of_the_mean_size": 12.6, "mean_absolute_difference_in_changes_between_members_as_percent_of_their_mean_size": 6.0}, "RPBE against rev-vdW-DF2": {"on_each_member's_sign": {"agree": 1, "disagree": 0, "too_close_to_tell": 1}, "on_each_pair's_order": {"agree": 1, "disagree": 0}, "mean_difference": -0.1, "mean_absolute_difference_as_percent_of_the_mean_size": 11.0, "mean_absolute_difference_in_changes_between_members_as_percent_of_their_mean_size": 5.5}}}, {"quantity": "the barrier, as the rise from the reactants to the highest of them, the top and the products, in eV", "methods_and_checks": ["Plane-wave PAW DFT. rev-vdW-DF2 made the structures and vibrations, from starts that learned potentials proposed, and r²SCAN+rVV10, optB88-vdW and RPBE are single points on those structures. optB88-vdW is close kin to rev-vdW-DF2, so their agreement shows little, and RPBE has no dispersion, so it binds large fragments too weakly. A star marks what is adsorbed. Each fragment is alone in its cell on a clean face, where a film that grows is crowded and rough. Energies are electronic, with no zero-point energy unless they say so. Against 15 barriers of small molecules on Ru, Rh, Ir and NiAl, derived from measurements (three are those of functionals that match molecular beams, one of them RPBE), the mean absolute error was 0.41 eV (46% of the mean size) in rev-vdW-DF2, 0.50 (55%) in r²SCAN+rVV10, 0.35 (39%) in optB88-vdW and 0.16 (18%) in RPBE. On average rev-vdW-DF2 put the 7 from the gas 0.56 eV (77%) too low, the 5 splittings on the surface 0.29 eV (31%) too low and the 3 recombinations 0.28 eV (22%) too high. In rev-vdW-DF2, 29 differences between them of over 0.2 eV (0.87 on average) were 58% off, and 86% had the right sign. So rev-vdW-DF2 missed our pass mark (0.2 eV and 25%, with differences under 50% off and 85% right in sign). RPBE met it. Trends between faces are barely tested. No measured case had a halogen, a precursor or a large ligand, or was on Mo or a silicide. In all 26 whole reactions that were checked against tabulated enthalpies (of metal halides, carbonyls and RuO₄), all four methods put the way from the gaseous precursor to the film too far uphill, by a mean 1.6 to 1.9 eV a molecule (47% to 57% of the mean size). Their spread doesn't show this error, and how it's shared among the steps is unknown."], "members": [{"member": "W(110)", "note": "W(C6H6)* has a ring that lies on the slab, and holds its W by only one carbon, so it's well on the way to splitting.", "rev-vdW-DF2": 0.43, "r²SCAN+rVV10": 0.52, "optB88-vdW": 0.33, "RPBE": 0.36}, {"member": "tetragonal WSi₂(112)", "note": "On the lowest proposed path DFT couldn't converge this step's saddle, so the barrier is only an estimate, which may be too high or too low.", "rev-vdW-DF2": 2.33, "r²SCAN+rVV10": 2.57, "optB88-vdW": 2.05, "RPBE": 1.85}], "agreement": {"margin": 0.05, "all methods but RPBE": {"on_each_member's_sign": {"agree": 2, "disagree": 0}, "on_each_pair's_order": {"agree": 1, "disagree": 0}}, "all methods": {"on_each_member's_sign": {"agree": 2, "disagree": 0}, "on_each_pair's_order": {"agree": 1, "disagree": 0}}, "r²SCAN+rVV10 against rev-vdW-DF2": {"on_each_member's_sign": {"agree": 2, "disagree": 0}, "on_each_pair's_order": {"agree": 1, "disagree": 0}, "mean_difference": 0.165, "mean_absolute_difference_as_percent_of_the_mean_size": 12.0, "mean_absolute_difference_in_changes_between_members_as_percent_of_their_mean_size": 7.9}, "optB88-vdW against rev-vdW-DF2": {"on_each_member's_sign": {"agree": 2, "disagree": 0}, "on_each_pair's_order": {"agree": 1, "disagree": 0}, "mean_difference": -0.19, "mean_absolute_difference_as_percent_of_the_mean_size": 13.8, "mean_absolute_difference_in_changes_between_members_as_percent_of_their_mean_size": 9.5}, "RPBE against rev-vdW-DF2": {"on_each_member's_sign": {"agree": 2, "disagree": 0}, "on_each_pair's_order": {"agree": 1, "disagree": 0}, "mean_difference": -0.275, "mean_absolute_difference_as_percent_of_the_mean_size": 19.9, "mean_absolute_difference_in_changes_between_members_as_percent_of_their_mean_size": 21.6}}}]}